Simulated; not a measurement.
{"material": "amorphous As₃₈Ge₃₂Se₃₀", "family": "selector and phase-change alloys", "design": {"base": "Se", "second": "As", "second_percent": 38, "third": "Ge", "third_percent": 32, "fourth": null, "fourth_percent": 0}, "nominal_atomic_percent": {"As": 38.0, "Ge": 32.0, "Se": 30.0}, "method": "One cell of this glass, which learned potentials quenched from the melt and DFT then relaxed. One cell's values scatter about the glass's. The melts were cooled under a load, which was chosen to bring six trial glasses near their measured densities. So fast a quench leaves more disorder than a real glass has, and the composition may really crystallise or unmix. VASP then calculated the cells in r²SCAN+rVV10 at one k-point, without spin. A cell counts as relaxed if no force is over 0.15 eV/Å. A learned potential proposes how the ions follow a strain or a field, and directions in which it slides are pinned. That can leave one cell's modulus a fifth too high. The moduli are Voigt's averages, an upper bound. Neighbours are counted within 0.4 Å of the sum of their covalent radii but not across four-membered rings, and their means are over the atoms. The mean bond length averages each kind of bond's median. The formation energy is from the elements' crystals and molecules, whose runs had their own cutoff and k-meshes, with no correction. The electrons' responses are plain r²SCAN's. The spectrum is of independent electrons on a finer mesh, with the empty bands raised by HSE06's shift. Tauc's line is fitted where α is 100,000 to 400,000 per cm. The index is at 1550 nm, from that spectrum alone. The index leaves out the defects' absorption, below the Tauc gap or under 0.25 eV in r²SCAN. A nearly gapless cell's index can be a fifth from the others'.", "check_against_measurements": {"summary": "Against measurements on chalcogenide films and glasses, this method's mean error, and its root-mean-square error in a change, were: density 3% low and 4% (32 cases, and 1 with no value); Young's modulus 14% low and 20% (32 cases); index 7% high and 11% (18 cases); dielectric constant κ 4% high and 24% (8 cases, and 2 with no value); Tauc gap 22% low and 29% (27 cases). Over amorphous materials of all sorts, they were 1% high and 2% for 50 bond lengths, and 1% high and 13% for 53 coordination numbers. Between like materials the Tauc gap did no better than predicting no change. There were too few cases to judge dielectric constant κ. No formation energy or thermal conductivity was compared.", "properties": {"density": {"bar": "met", "least_change_taken_as_resolved": "10%"}, "Young's modulus": {"bar": "missed, with an error in a change of 20%, against a bar of 13% and 44% for predicting no change", "least_change_taken_as_resolved": "22%"}, "refractive index": {"bar": "missed, with an error in a change of 11%, against a bar of 3.5% and 22% for predicting no change", "least_change_taken_as_resolved": "13%"}, "mean bond length": {"bar": "missed, with an error in a change of 2.7% among films, against a bar of 2% and 22% for predicting no change", "least_change_taken_as_resolved": "4%"}, "mean coordination number": {"bar": "missed, with an error in a change of 13% (15% among films), against a bar of 10% and 69% for predicting no change", "least_change_taken_as_resolved": "17%"}}, "failed": {"Tauc gap, between like materials": "an error in a change of 29%, against a bar of 9% and 24% for predicting no change"}}, "atoms_in_the_cell": {"As": 38, "Ge": 32, "Se": 30}, "density_g_per_cm3": 4.739, "youngs_modulus_gpa": 29.611, "mean_coordination": 3.0, "mean_bond_length_angstrom": 2.461, "formation_energy_ev_per_atom": -0.033, "refractive_index": 3.587, "tauc_gap_ev": 1.053, "bulk_modulus_gpa": 21.845, "shear_modulus_gpa": 11.621, "hse06_gap_between_levels_at_gamma_ev": 0.532, "failures": ["It gave no response to a field. Its Born charges missed their sum rule by over 0.1 e an atom, as a stalled run's can, and it is left out."], "structure_from_the_learned_potential": {"cubic_cell_side_angstrom": 13.823, "positions_angstrom": {"As": [[13.051, 2.524, 3.905], [7.779, 5.023, 4.329], [5.759, 11.861, 13.554], [2.284, 2.785, 12.502], [1.007, 10.445, 5.995], [13.293, 6.99, 4.57], [6.114, 12.59, 3.783], [2.2, 3.261, 8.891], [2.111, 3.475, 2.869], [0.656, 2.481, 10.699], [4.446, 12.765, 5.596], [9.418, 0.2, 4.841], [5.656, 10.976, 8.998], [12.993, 5.16, 1.359], [10.748, 3.067, 6.565], [2.442, 13.046, 8.479], [11.366, 3.603, 2.513], [4.374, 4.231, 2.157], [0.857, 7.982, 6.399], [4.432, 12.843, 9.918], [8.553, 1.854, 3.29], [7.452, 7.377, 4.973], [9.162, 11.222, 2.817], [4.648, 9.044, 6.13], [3.144, 10.533, 2.534], [10.489, 7.603, 2.483], [3.42, 0.517, 1.13], [3.822, 9.387, 8.414], [11.31, 6.648, 6.027], [1.676, 10.677, 8.374], [9.907, 10.586, 5.094], [7.479, 10.297, 5.821], [12.457, 8.934, 3.231], [6.413, 12.252, 7.035], [2.402, 1.042, 3.276], [9.572, 13.737, 8.243], [8.71, 1.644, 6.752], [8.898, 9.192, 1.429]], "Ge": [[11.887, 8.47, 13.476], [3.271, 10.689, 5.021], [7.044, 7.909, 2.578], [7.849, 4.235, 9.97], [11.797, 8.273, 9.943], [5.974, 0.388, 12.29], [0.504, 11.031, 0.711], [9.8, 8.111, 4.78], [4.622, 12.351, 1.827], [1.017, 13.807, 10.376], [3.058, 4.957, 11.819], [3.075, 7.337, 5.486], [12.311, 3.19, 8.665], [13.345, 5.686, 11.491], [5.248, 2.005, 1.742], [11.106, 12.108, 1.506], [6.296, 1.194, 3.773], [0.88, 3.419, 0.649], [5.258, 4.295, 4.55], [8.611, 6.789, 10.619], [8.566, 1.075, 10.117], [8.166, 0.134, 1.464], [11.922, 0.63, 8.515], [0.09, 0.742, 2.497], [10.436, 4.719, 4.666], [3.812, 11.701, 12.034], [11.611, 1.186, 5.261], [4.582, 8.567, 2.117], [5.973, 6.788, 12.332], [4.152, 8.003, 13.537], [6.441, 6.881, 7.61], [9.802, 10.642, 8.991]], "Se": [[11.953, 9.651, 8.076], [5.2, 2.186, 5.625], [11.584, 5.417, 13.289], [7.57, 5.579, 1.979], [12.855, 13.453, 6.514], [8.102, 13.189, 11.653], [13.535, 1.341, 0.276], [13.142, 12.286, 2.913], [6.532, 2.158, 9.591], [9.854, 2.967, 10.72], [3.046, 7.008, 3.122], [12.06, 11.161, 13.341], [8.054, 5.071, 7.561], [8.183, 6.692, 13.075], [0.545, 3.419, 7.202], [2.356, 5.591, 9.642], [12.617, 12.999, 10.277], [2.345, 6.428, 13.551], [10.458, 0.374, 0.68], [9.879, 9.137, 11.07], [1.746, 12.87, 12.46], [11.693, 5.923, 9.624], [13.575, 8.323, 11.551], [3.969, 5.284, 6.344], [6.334, 7.796, 10.219], [0.065, 8.53, 1.328], [8.271, 9.021, 7.698], [5.359, 4.536, 12.107], [2.971, 9.46, 12.058], [7.072, 2.041, 0.171]]}}, "structure_relaxed_by_dft": {"cubic_cell_side_angstrom": 13.824, "positions_angstrom": {"As": [[13.047, 2.63, 3.958], [7.798, 5.01, 4.405], [5.766, 11.79, 13.559], [2.298, 2.729, 12.475], [0.982, 10.443, 5.983], [13.295, 6.976, 4.555], [6.09, 12.624, 3.773], [2.114, 3.211, 8.852], [2.129, 3.502, 2.903], [0.615, 2.391, 10.73], [4.439, 12.777, 5.605], [9.47, 0.236, 4.752], [5.727, 10.979, 8.993], [13.03, 5.211, 1.367], [10.618, 3.072, 6.663], [2.437, 13.039, 8.452], [11.337, 3.635, 2.5], [4.399, 4.289, 2.147], [0.816, 7.983, 6.426], [4.438, 12.86, 9.872], [8.577, 1.9, 3.207], [7.414, 7.379, 4.999], [9.125, 11.152, 2.819], [4.668, 9.072, 5.996], [3.156, 10.562, 2.475], [10.504, 7.551, 2.485], [3.387, 0.584, 1.142], [3.908, 9.397, 8.319], [11.3, 6.635, 6.029], [1.737, 10.649, 8.336], [9.964, 10.567, 5.065], [7.525, 10.311, 5.807], [12.449, 8.951, 3.252], [6.445, 12.253, 7.015], [2.417, 1.073, 3.345], [9.551, 13.637, 8.192], [8.646, 1.546, 6.704], [8.929, 9.122, 1.411]], "Ge": [[11.928, 8.607, 13.477], [3.242, 10.713, 4.956], [7.039, 7.85, 2.584], [7.857, 4.155, 10.027], [11.854, 8.369, 9.969], [5.922, 0.338, 12.308], [0.49, 11.175, 0.843], [9.782, 8.102, 4.778], [4.618, 12.401, 1.8], [1.007, 13.744, 10.387], [3.045, 4.918, 11.781], [3.038, 7.362, 5.464], [12.264, 3.224, 8.751], [13.417, 5.773, 11.527], [5.263, 2.044, 1.729], [11.057, 12.146, 1.568], [6.338, 1.232, 3.759], [0.899, 3.427, 0.633], [5.21, 4.258, 4.563], [8.744, 6.767, 10.653], [8.543, 0.942, 10.099], [8.121, 0.147, 1.409], [11.882, 0.635, 8.564], [0.075, 0.808, 2.574], [10.402, 4.67, 4.711], [3.843, 11.636, 11.981], [11.609, 1.272, 5.313], [4.553, 8.541, 2.088], [6.023, 6.735, 12.358], [4.169, 7.97, 13.489], [6.34, 6.822, 7.677], [9.806, 10.693, 9.008]], "Se": [[11.954, 9.739, 8.078], [5.208, 2.18, 5.635], [11.614, 5.444, 13.283], [7.637, 5.528, 2.014], [12.885, 13.537, 6.542], [8.026, 13.064, 11.639], [13.554, 1.327, 0.321], [13.057, 12.354, 3.02], [6.526, 2.083, 9.609], [9.869, 2.821, 10.723], [2.897, 7.052, 3.113], [12.071, 11.249, 13.391], [7.897, 4.994, 7.597], [8.245, 6.677, 13.088], [0.467, 3.425, 7.162], [2.376, 5.557, 9.6], [12.588, 12.966, 10.311], [2.328, 6.416, 13.494], [10.46, 0.41, 0.715], [9.891, 9.203, 11.081], [1.755, 12.752, 12.46], [11.827, 6.048, 9.584], [13.639, 8.446, 11.587], [3.952, 5.293, 6.341], [6.424, 7.749, 10.246], [0.096, 8.62, 1.337], [8.233, 9.079, 7.74], [5.338, 4.483, 12.131], [3.167, 9.35, 11.812], [7.073, 2.047, 0.107]]}}, "run_times": ["melt and quench on a learned NEP in LAMMPS, and an anneal on PET-MAD-S 1.6, 6 runs (100 atoms): 1,274 to 1,627 s each on 4 vCPUs (AMD EPYC).", "r²SCAN+rVV10 relaxation in VASP, 6 runs (100 atoms): 352 to 712 s each on 16 vCPUs (AMD EPYC, Intel Xeon).", "r²SCAN response to a field in VASP, 4 runs (100 atoms): 1,218 to 7,032 s each on 16 vCPUs (AMD EPYC, Intel Xeon).", "r²SCAN+rVV10 force constants in VASP, 3 runs (100 atoms): 343 to 606 s each on 16 vCPUs (AMD EPYC, Intel Xeon).", "r²SCAN+rVV10 elastic constants in VASP, 6 runs (100 atoms): 566 to 1,268 s each on 16 vCPUs (AMD EPYC, Intel Xeon).", "HSE06 levels in VASP, 4 runs (100 atoms): 177 to 228 s each on 16 vCPUs (AMD EPYC).", "r²SCAN optical spectrum in VASP, 4 runs (100 atoms): 362 to 687 s each on 16 vCPUs (AMD EPYC)."]}